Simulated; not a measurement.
{"formula": "KCuPuSeS2", "space_group": "P2_1/m", "property": "plasma frequency and Fermi velocity", "method": {"name": "r²SCAN+rVV10", "program": "The DFT code and BoltzTraP2 26.3.1", "known_error": "In our tests on 28 metals, its plasma frequencies missed the measured ones by 13% in the median and were mostly too high, most of all in the magnets Fe and FeSn, at 1.7 and 2.6 times the measured."}, "notes": ["BoltzTraP2 interpolated the bands from 533 irreducible k-points. The sums over the Fermi surface are at 300 K, without spin–orbit coupling. The plasma frequency is Drude's, unscreened. All electrons are taken to have one mean free path λ, which isn't calculated. Correlations that make electrons heavier are left out.", "In reality an actinide's 5f bands are much changed by spin–orbit coupling and by correlation, which are left out, so these figures are only a rough guide wherever those bands reach the Fermi level.", "These are the figures of the magnetic order that is given, and can change much with that order.", "The remaining notes are on the crystal's structure and ground state.", "A partly filled 5f shell has several states in r²SCAN, and a calculation can end in one that is up to 0.1 eV per atom above the lowest, with another gap and another ranking of the magnetic orders.", "r²SCAN puts the filled 5f levels of plutonium too high and the empty ones too low, which can close a gap, and then makes its magnetic order unreliable.", "r²SCAN+rVV10 can give a metal moments that are too large, or that the real one lacks, and can choose the wrong order."], "caution": "Some of these results are doubtful; see the notes after them.", "values": {"plasma_frequency_eV": 0.87, "rms_fermi_velocity_1e5_m_per_s": 1.17, "resistivity_times_mean_free_path_1e-16_ohm_m2": 107, "lowest_plasma_frequency_eV": 0.08, "highest_plasma_frequency_eV": 1.41, "resistivity_times_mean_free_path_along_best_axis_1e-16_ohm_m2": 52.7, "resistivity_times_mean_free_path_along_worst_axis_1e-16_ohm_m2": null, "spin_polarisation_of_current_percent": -33}, "structure": {"cell": {"a": 8.544, "b": 4.001, "c": 9.165, "beta": 106.26}, "sites": [["K", "2e", 0.1934, 0.25, 0.2285], ["Cu", "2e", 0.0789, 0.25, 0.5918], ["Pu", "2e", 0.6749, 0.25, 0.1582], ["Se", "2e", 0.7831, 0.25, 0.475], ["S", "2e", 0.118, 0.25, 0.8523], ["S", "2e", 0.5466, 0.25, 0.8493]], "relaxed_in": "r²SCAN+rVV10", "starting_structure": "a calculated one from the Open Quantum Materials Database"}, "ground_state": {"method": "r²SCAN+rVV10", "program": "dft", "energy_above_hull_meV_per_atom": 42, "magnetic_order": "ferromagnetic", "kind_of_order_is_decided_in_this_method": false}, "notes_on_the_results": {"notes": ["The plasma frequency is 1.41 eV along b, 0.53 along [101] and 0.08 at 4° from [10−1], with a root mean square of 0.87.", "The resistivity times λ is 52.7 × 10⁻¹⁶ Ω m² along b, 113 along [101] and 4500 at 4° from [10−1], with a harmonic mean of 107. A product of over 999 isn't given as a value, since it is only rough, and the k-mesh's noise can make it far too low.", "The mean plasma frequency is 0.51 eV for the majority spin and 0.71 eV for the minority spin, which add in squares. In these sums the two spins have 0.48 and 0.06 states per eV and atom, with root-mean-square velocities of 0.72 and 2.97 × 10⁵ m/s. With one relaxation time, the current's spin polarisation is 33%, in favour of the minority spin.", "A plasma frequency under 0.2 eV may be mostly the k-mesh's noise.", "The remaining notes are on the crystal's structure and ground state.", "The ground state's moments on plutonium are the spins alone, without the orbital moments that spin–orbit coupling brings. The real moments on plutonium, and their order, may be quite different, or they may vanish.", "The magnetic order is undecided, since the lowest states are too close to rank with confidence."]}, "run_times": {"this_property": ["r²SCAN+rVV10 single point with band energies, 6 runs (12 atoms, 384 k-points, spin-polarised): from 1.7 min to 6.6 min (both of those: bands at 320 k-points) on 16 vCPUs, summing to 27 min.", "BoltzTraP2, band interpolation and Boltzmann transport, 3 runs (12 atoms, 10 bands): from 3 s (72 irreducible k-points) to 5 s (189 irreducible k-points) on 4 vCPUs (AMD EPYC), summing to 11 s.", "Together these used 7.2 vCPU-hours."]}}